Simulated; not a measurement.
{"formula": "GdYCu2O4", "space_group": "P-3m1", "property": "orbital make-up of the electronic states", "method": {"name": "r²SCAN, with Löwdin's projections of the states", "program": "our DFT code", "known_error": "In our tests on 61 crystals, our DFT code and VASP agreed within 0.05 eV on a centre and 1 point on a share nine times in ten, but another choice of orbitals often changes a share by 10 to 60% of itself, and typically moves a centre by 0.1 eV, or by 0.3 for an early metal's d and 0.7 for a metal's p."}, "notes": ["Our DFT code projects the states on free atoms' orbitals, made orthogonal by Löwdin's method, and our own script averages over energy, so counts and shares are approximate.", "A shell's centre is the mean energy of the middle 80% of its filled states, over all its element's atoms, and its marks are the means around their 10% and 90% points. Its count includes its share of the bonds, so a formally empty shell has one too.", "What a shell has below the lowest energy that is counted, as in the 2s bands of N, O and F, is left out, so its count can be short.", "r²SCAN puts Gd's filled 4f states about 3 eV too high, and its empty ones too low.", "Energies are from the valence-band top, and states are counted down to −12 eV. A shell may have gaps between its marks, so its centre is a mean and needn't be a level. Weight in a distant band can pull a mark far out, and the centre too.", "The shares of the highest filled and the lowest empty state are means over any states that are degenerate with them. Those within 0.3 eV can differ, since a flatter band nearby can outweigh that state.", "The rest of the states lies in shells that aren't named, such as most elements' outer s, or in no orbital, as between the atoms. Most metals' empty p shells aren't projected on, so their neighbours' counts and shares take in part of that weight.", "The d shells of Gd and Y are wide enough to take in part of the neighbours' states, so their weight in the filled states can be too high.", "These states are calculated without spin–orbit coupling, which would split Gd 4f.", "The remaining notes are on the crystal's structure and ground state.", "r²SCAN binds monovalent Cu in oxides too weakly against divalent Cu and the metal, by about 0.1 eV for each Cu atom in our test against measurement. So it makes Cu₂O unstable against CuO and Cu, though the real one is stable.", "The gap in r²SCAN is typically 20 to 30% too narrow, by our tests.", "r²SCAN can choose the wrong magnetic order, or give one to a crystal that really has none."], "values": {"filled_shells": {"Gd 5d": {"electrons_per_atom": 1.2, "centre_eV": -3.68, "lower_mark_eV": -5.2, "upper_mark_eV": -0.8}, "Gd 4f": {"electrons_per_atom": 7.1, "centre_eV": -3.24, "lower_mark_eV": -3.8, "upper_mark_eV": -2.6}, "Y 4d": {"electrons_per_atom": 1.2, "centre_eV": -3.7, "lower_mark_eV": -5.2, "upper_mark_eV": -0.8}, "Cu 3d": {"electrons_per_atom": 9.6, "centre_eV": -0.99, "lower_mark_eV": -3.3, "upper_mark_eV": -0.2}, "O 2p": {"electrons_per_atom": 5.0, "centre_eV": -3.57, "lower_mark_eV": -5.0, "upper_mark_eV": -1.3}}, "shares_within_0.3_eV_of_the_valence_band_top_percent": {"Cu 3d": 67, "O 2p": 22, "Y 4d": 1, "Gd 4f": 1, "Gd 5d": 1, "the rest": 8}, "shares_within_0.3_eV_of_the_conduction_band_bottom_percent": {"Y 4d": 23, "Gd 5d": 18, "O 2p": 8, "Gd 4f": 7, "Cu 3d": 5, "the rest": 38}, "shares_of_the_highest_filled_state_percent": {"Cu 3d": 68, "O 2p": 14, "Y 4d": 1, "the rest": 17}, "shares_of_the_lowest_empty_state_percent": {"Y 4d": 28, "Gd 5d": 26, "O 2p": 9, "Cu 3d": 1, "the rest": 36}}, "structure": {"cell": {"a": 3.572, "c": 11.332}, "sites": [["Gd", "1a", 0, 0, 0], ["Y", "1b", 0, 0, 0.5], ["Cu", "2d", "1/3", "2/3", 0.2519], ["O", "2d", "1/3", "2/3", 0.0926], ["O", "2d", "1/3", "2/3", 0.4113]], "relaxed_in": "r²SCAN", "starting_structure": "a calculated one from the Open Quantum Materials Database"}, "ground_state": {"method": "r²SCAN", "program": "our DFT code", "energy_above_hull_meV_per_atom": 23, "magnetic_order": "antiferromagnetic"}, "run_times": {"this_property": ["Our DFT code, r²SCAN single point with density of states (32 atoms, 48 k-points, 360-point k-mesh for the density of states, spin-polarised): 76 s on 16 vCPUs (AMD EPYC)."]}}